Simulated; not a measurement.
{"material": "amorphous As₅S₇₆Se₁₉", "family": "infrared chalcogenide glasses", "design": {"base": "S", "second": "As", "second_percent": 5, "third": "Se", "third_percent": 19, "fourth": null, "fourth_percent": 0}, "nominal_atomic_percent": {"As": 5.0, "S": 76.0, "Se": 19.0}, "method": "A learned potential (a NEP) cooled 6 melts of about 100 atoms (starting temperature 1200 K) at 0.7 K/ps, under 0.3 GPa, and another, PET-MAD, annealed them. r²SCAN+rVV10 then relaxed each glass's atoms and volume at 0 K. The melts were cooled under a load, which was chosen to bring six trial glasses near their measured densities. So fast a quench leaves more disorder than a real glass has, and the composition may really crystallise or unmix. VASP then calculated the cells in r²SCAN+rVV10 at one k-point, without spin. A cell counts as relaxed if no force is over 0.15 eV/Å. A learned potential proposes how the ions follow a strain or a field, and directions in which it slides are pinned. That can leave one cell's modulus a fifth too high. The moduli are Voigt's averages, an upper bound. Neighbours are counted within 0.4 Å of the sum of their covalent radii but not across four-membered rings, and their means are over the atoms. The mean bond length averages each kind of bond's median. The formation energy is from the elements' crystals and molecules, whose runs had their own cutoff and k-meshes, with no correction. The electrons' responses are plain r²SCAN's. The spectrum is of independent electrons on a finer mesh, with the empty bands raised by HSE06's shift. Tauc's line is fitted where α is 100,000 to 400,000 per cm. The index is at 1550 nm, from that spectrum alone. The index leaves out the defects' absorption, below the Tauc gap or under 0.25 eV in r²SCAN. A nearly gapless cell's index can be a fifth from the others'.", "check_against_measurements": {"summary": "Against measurements on chalcogenide films and glasses, this method's mean error, and its root-mean-square error in a change, were: density 3% low and 4% (32 cases, and 1 with no value); Young's modulus 14% low and 20% (32 cases); index 7% high and 11% (18 cases); dielectric constant κ 4% high and 24% (8 cases, and 2 with no value); Tauc gap 22% low and 29% (27 cases). Over amorphous materials of all sorts, they were 1% high and 2% for 50 bond lengths, and 1% high and 13% for 53 coordination numbers. Between like materials the Tauc gap did no better than predicting no change. There were too few cases to judge dielectric constant κ. No formation energy or thermal conductivity was compared.", "properties": {"density": {"bar": "met", "least_change_taken_as_resolved": "10%"}, "Young's modulus": {"bar": "missed, with an error in a change of 20%, against a bar of 13% and 44% for predicting no change", "least_change_taken_as_resolved": "22%"}, "refractive index": {"bar": "missed, with an error in a change of 11%, against a bar of 3.5% and 22% for predicting no change", "least_change_taken_as_resolved": "13%"}, "mean bond length": {"bar": "missed, with an error in a change of 2.7% among films, against a bar of 2% and 22% for predicting no change", "least_change_taken_as_resolved": "4%"}, "mean coordination number": {"bar": "missed, with an error in a change of 13% (15% among films), against a bar of 10% and 69% for predicting no change", "least_change_taken_as_resolved": "17%"}}, "failed": {"Tauc gap, between like materials": "an error in a change of 29%, against a bar of 9% and 24% for predicting no change"}}, "remarks": ["Tauc's line is fitted to the cells' mean r²SCAN spectrum of independent electrons, raised by that much, where α is 100,000 to 400,000 cm⁻¹."], "density_g_per_cm3": {"mean": 2.573, "standard_error": 0.014, "cells": 6}, "youngs_modulus_gpa": {"mean": 10.206, "standard_error": 0.897, "cells": 5}, "refractive_index": {"mean": 2.156, "standard_error": 0.006, "cells": 4}, "static_dielectric_constant": {"mean": 5.199, "standard_error": 0.037, "cells": 4}, "mean_coordination": {"mean": 2.047, "standard_error": 0.004, "cells": 6}, "mean_bond_length_angstrom": {"mean": 2.144, "standard_error": 0.003, "cells": 6}, "formation_energy_ev_per_atom": {"mean": 0.074, "standard_error": 0.003, "cells": 6}, "reuss_lower_bound_on_youngs_modulus_gpa": 8.308, "neighbours": {"As": {"S": {"number": 2.533, "median_distance_angstrom": 2.287}, "Se": {"number": 0.467, "median_distance_angstrom": 2.413}}, "S": {"As": {"number": 0.167, "median_distance_angstrom": 2.287}, "S": {"number": 1.417, "median_distance_angstrom": 2.049}, "Se": {"number": 0.412, "median_distance_angstrom": 2.216}}, "Se": {"As": {"number": 0.123, "median_distance_angstrom": 2.413}, "S": {"number": 1.649, "median_distance_angstrom": 2.216}, "Se": {"number": 0.228, "median_distance_angstrom": 2.368}}}, "spectrum": {"note": "Near and below the gap it includes the defect states that so fast a quench leaves.", "photon_energy_ev": [1.3, 1.8, 2.3, 2.8, 3.3, 3.8, 4.3, 4.8, 5.3], "epsilon_2": [0.0, 0.0, 0.0, 0.62, 2.61, 4.321, 5.328, 5.608, 5.525]}, "notes_on_the_results": {"remarks": ["Cell 3 gave no elastic constants. They came out unstable, which this method's noise can cause.", "HSE06's highest filled and lowest empty levels at Γ, which may be a defect's, lie 2.61, 2.63, 2.57, 2.50 eV apart in the cells. It puts the six levels on each side of the gap 0.75 eV further apart, on average, than r²SCAN does.", "The cells' own indices are 2.140, 2.171, 2.156, 2.156, and those cells' mean density is 2.551 g/cm³."]}, "run_times": ["melt and quench on a learned NEP in LAMMPS, and an anneal on PET-MAD-S 1.6, 6 runs (98 to 102 atoms): 824 to 909 s each on 4 vCPUs (Intel Xeon).", "r²SCAN+rVV10 relaxation in VASP, 6 runs (98 to 102 atoms): 722 to 7,312 s each on 16 vCPUs (AMD EPYC).", "r²SCAN response to a field in VASP, 4 runs (98 to 102 atoms): 1,031 to 2,637 s each on 16 vCPUs (AMD EPYC, Intel Xeon).", "r²SCAN+rVV10 force constants in VASP, 4 runs (98 to 102 atoms): 616 to 711 s each on 16 vCPUs (AMD EPYC).", "r²SCAN+rVV10 elastic constants in VASP, 5 runs (98 to 102 atoms): 942 to 2,090 s each on 16 vCPUs (AMD EPYC, Intel Xeon).", "HSE06 levels in VASP, 4 runs (98 to 102 atoms): 188 to 350 s each on 16 vCPUs (AMD EPYC, Intel Xeon).", "r²SCAN optical spectrum in VASP, 4 runs (98 to 102 atoms): 654 to 894 s each on 16 vCPUs (AMD EPYC).", "r²SCAN+rVV10 elastic constants in VASP, with no result: 1,696 s on 16 vCPUs (AMD EPYC)."]}